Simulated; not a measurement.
{"formula": "IrS2", "space_group": "Pnma", "property": "an insulator's band gap by Slater's half-occupation idea, a semilocal stand-in for GW", "method": {"name": "the DFT-1/2 method, starting from the crystal as relaxed in r²SCAN", "program": "VASP 6.6.1; Quantum ESPRESSO 7.5 for the free atoms' tabulated potentials", "run_in": "PBEsol-1/2", "in_general": "Ferreira, Marques and Teles's method (2008) adds to PBEsol the change in an atom's potential on losing half an electron, cut off to give the widest gap. It is self-consistent, without spin–orbit coupling. Against Tran and Blaha's measured gaps (2017), ours average 0.3 eV too wide for 32 semiconductors (at worst 1.0), and too narrow for five wide-gap oxides (0.5), seven wide-gap halides (1.0), and copper(I) oxide and halides (0.9). Quantum ESPRESSO's atomic code gives that change in the potential, and VASP the levels. Our own scripts trim the change, add it to the PAW data, choose the shells and radii, and find the band edges.", "caveats": ["Its base functional and its rule for d shells were kept here partly because the alternatives overshot measured gaps further, and this crystal may have been among those compared."]}, "caution": "Some of these results are doubtful; see the notes after them.", "values": {"band_gap_in_PBEsol-1/2_in_eV": 0.57, "excess_of_the_least_direct_gap_over_the_band_gap_in_PBEsol-1/2_in_eV": 0.18}, "structure": {"cell": {"a": 19.947, "b": 3.58, "c": 5.655}, "sites": [["Ir", "4c", 0.0773, 0.25, 0.0733], ["Ir", "4c", 0.3039, 0.25, 0.0588], ["S", "4c", 0.1236, 0.25, 0.4531], ["S", "4c", 0.2633, 0.25, 0.6793], ["S", "4c", 0.3591, 0.25, 0.4366], ["S", "4c", 0.4914, 0.25, 0.7232]], "relaxed_in": "r²SCAN", "starting_structure": "a measured one from the Crystallography Open Database"}, "notes_on_the_results": {"notes": ["Band gap in PBEsol-1/2, by VASP, on the structure that r²SCAN gave: 0.57 eV, indirect, from a point near k = (0, 0.17, 0.2) to a point near k = (0, 0, 0.1). The least direct gap is 0.74 eV, at a point near k = (0, 0.1, 0.14). Here k is in the reciprocal axes of the conventional cell.", "In plain PBEsol, the valence top's projection on the atoms' orbitals is 56% S p and 37% Ir d. A quarter of an electron was taken from S 3p, since its atoms are bonded to corrected atoms and share the hole with them.", "The radii were scanned on a coarser k-mesh, where plain PBEsol gives a gap of 0.50 eV. With S 3p's potential cut off at 1.62, 1.89 and 2.21 Å, the gap is 0.57, 0.57 and 0.51 eV, against 0.50 without it, so 1.76 Å was taken, at the peak of a curve through those. With Ir 5d's potential cut off at 1.98, 2.32 and 2.71 Å, the gap is 0.45, 0.47 and 0.48 eV, against 0.57 without it, so it was left out.", "With the correction, the projection is 47% S p and 45% Ir d at the valence top, and 43% S p and 39% Ir d at the conduction bottom. Both edges have much S p in them. The correction lowers all of a shell's orbitals alike, so the method is unreliable for such a gap.", "Band gap in r²SCAN itself, by our DFT code in the ground state: 0.63 eV, indirect, from a point near k = (0.08, 0.15, 0.19) to a point near k = (0, 0, 0.1)."], "on_the_method": {"caveats": ["With the correction, the projection is 47% S p and 45% Ir d at the valence top, and 43% S p and 39% Ir d at the conduction bottom. Both edges have much S p in them. The correction lowers all of a shell's orbitals alike, so the method is unreliable for such a gap."]}}, "run_times": {"this_calculation": ["VASP, PBEsol-1/2 ground state and band-edge search, with the coarser runs that choose the correction (24 atoms, 48 k-points): 35 min on 16 vCPUs (AMD EPYC)."]}}